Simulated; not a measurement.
{"title": "Infrared bands before and after a step. AsH₃(g) → AsH₂* + H*, at the two atoms of one dimer (bare Ge and bare Ge) on Ge(001)-2×1", "sort": "dissociative adsorption", "process": "epitaxy on Ge from the vapour, or its doping, pretreatment or contamination", "equation": "AsH₃(g) → AsH₂* + H*", "surface": "Ge(001)-2×1: rows of dimers, eight to a cell. It is clean. The site is the two atoms of one dimer (Ge and Ge), which are bare. In the equation, * marks a group on the surface.", "molecules": ["arsine"], "series": [{"series": "dissociative adsorption, as the crystal changes (reaction: AsH₃(g) → AsH₂* + H*; face: (001)-2×1; cover of the other sites: none; site: the two atoms of one dimer)", "what_changes": "the crystal", "here": "Ge, at the two atoms of one dimer (bare Ge and bare Ge)"}, {"series": "dissociative adsorption, as the reaction changes (crystal: Ge; face: (001)-2×1; cover of the other sites: none; at the two atoms of one dimer (bare Ge and bare Ge))", "what_changes": "the reaction", "here": "AsH₃(g) → AsH₂* + H*"}, {"series": "dissociative adsorption, as the crystal changes (reaction: AsH₃(g) → AsH₂* + H*; face: (001)-2×1; cover of the other sites: none; strain: that of growth on Ge; at the two atoms of one dimer (bare Ge and bare Ge))", "what_changes": "the crystal", "here": "Ge"}, {"series": "dissociative adsorption, as the face changes (reaction: AsH₃(g) → AsH₂* + H*; crystal: Ge; cover of the other sites: none)", "what_changes": "the face", "here": "(001)-2×1, at the two atoms of one dimer (bare Ge and bare Ge)"}, {"series": "dissociative adsorption, as the cover of the other sites changes (reaction: AsH₃(g) → AsH₂* + H*; crystal: Ge; face: (001)-2×1; at the two atoms of one dimer (bare Ge and bare Ge))", "what_changes": "the cover of the other sites", "here": "none"}, {"series": "dissociative adsorption, as the site changes (reaction: AsH₃(g) → AsH₂* + H*; crystal: Ge; face: (001)-2×1; cover of the other sites: none)", "what_changes": "the site", "here": "at the two atoms of one dimer (bare Ge and bare Ge)"}, {"series": "dissociative adsorption, as the site's atoms change (reaction: AsH₃(g) → AsH₂* + H*; crystal: Ge; face: (001)-2×1; cover of the other sites: none; site: the two atoms of one dimer)", "what_changes": "the site's atoms", "here": "at the two atoms of one dimer (bare Ge and bare Ge)"}, {"series": "dissociative adsorption, as the strain changes (reaction: AsH₃(g) → AsH₂* + H*; crystal: Ge; face: (001)-2×1; cover of the other sites: none; at the two atoms of one dimer (bare Ge and bare Ge))", "what_changes": "the strain", "here": "none"}, {"series": "dissociative adsorption, as the top layers change (reaction: AsH₃(g) → AsH₂* + H*; crystal: Ge; face: (001)-2×1; cover of the other sites: none; site: the two atoms of one dimer)", "what_changes": "the top layers", "here": "the crystal's own, at the two atoms of one dimer (bare Ge and bare Ge)"}], "method": {"structures": "The slab has 7 atomic layers, and was built at the bulk's r²SCAN+rVV10 lattice constants. Its lowest two layers are held, as is the underside's ending of H. The top's reconstruction and cover were chosen, and weren't tested against others. A learned potential (or in a few steps a rule) proposed the step's product, and r²SCAN+rVV10 in our DFT code relaxed it and the surface before the step. Lower forms may exist. The periodic cell is 16.00 by 16.00 Å at 90°, with about 10 Å of vacuum along z. For this record each method relaxed all but the 64 held atoms again, in that same cell, by our quasi-Newton optimiser on VASP's forces, to 0.015 eV/Å unless a doubt says otherwise.", "dft": "Plane-wave PAW DFT in VASP 6.6.1, with a cutoff of 520 eV, the single k-point (0.25, 0.25), Gaussian smearing of 0.02 eV, a dipole correction, and no spin unless a note says so. The slab's Ge has no semicore shells, but for some or all of the atoms that move. A value is r²SCAN+rVV10's unless it names another method.", "vibrations": "Each method's force constants are from central differences of its forces, at ±0.03 Å, or ±0.015 Å for an H on C, N, O, F or another H. Only the atoms whose positions are listed move: the added and the reacting groups, some other groups whose bond to H the step stretches, shortens or turns, and some of the atoms that hold them. The others are held in place, and atoms that a translation of the slab relates share their constants.", "bands": "A band gathers nearby modes with one assignment, and gives their summed intensity and their mean wavenumber, weighted by the intensities of r²SCAN+rVV10's modes. Another method's modes, and those with every moving H replaced by D, are matched by overlap, and left out where that is poor. Modes under 300 cm⁻¹ aren't given, nor the slab's own, nor most that are dark because like groups move out of phase. A band's coupling is the kinetic energy that the held neighbours would have as free masses, as a share of its own. It's stated from 4%, where the band is less sure, and the band is left out from 8%, or from 30% for a ligand's own motion. Some that are given still lie among the slab's own phonons, and would mix with them.", "assignments": "Our code makes the assignments, by each bond's share of the potential energy and the bends' kinetic energies. Shares are rough for bends, and for bonds in a ring or a bridge, so a name with a share under half is unsure too. “On” lists a group's bonded neighbours, and a dash says nothing of a bond's order. Symmetric and antisymmetric compare a bridge's bonds to like atoms, and otherwise the like bonds of the atom that is named first. A force constant is the Cartesian one between the bond's two atoms, along the bond, and not a valence one.", "intensities": "An intensity is the usual double-harmonic one, per mole of cells, for only the named directions of the field. The normal one is from the slope of the whole cell's dipole, so it includes the slab's screening, and is that for a field in the vacuum. That slope is found from the forces in fields of ±0.1 V/Å. The in-plane one sums both directions, from PBEsol's Born charges by perturbation theory, with no dipole correction. These are rough on so few k-points, and what their sum misses zero by is taken off the slab's own heavy atoms.", "anharmonicity": "“With anharmonicity” is an estimate for stretches of H, which takes each bond as a Morse oscillator whose exponent is from DFT's forces at ±0.06 Å, with one exponent for all of a carbon's H. It's rough for hydrogen-bonded groups."}, "known_errors": ["Against 31 measured bands of groups on semiconductors, r²SCAN+rVV10's wavenumbers (with anharmonicity for stretches of H, and otherwise harmonic) are a median 0.6% off, or 12 cm⁻¹, with 12 too high. 30 are within 6%, and the worst is 7% off. Of 23 differences of 20 cm⁻¹ or more between like bands, 23 have the right sign, and their median error is 30%. That passed our marks, which were a median of 2.5%, nine in ten within 6%, four signs in five, and differences to 50%.", "Intensities weren't checked on surfaces. In 21 measured bands of 8 small gases, r²SCAN+rVV10's are a median 18% off, and lie between 0.7 and 1.6 times the measured ones, which are themselves unsure by 10 to 20%.", "On 10 structures, letting one more shell of atoms move moved the bands above 1200 cm⁻¹ by a median of under 0.1% (at most 0.9%), and moved or split the lower ones by a median 0.7% (at most 7.4%). The former's intensities of over 10 km/mol changed by a median of under 1% (at most 87%).", "On 10 structures, a cutoff of 800 eV with finer grids (or on a metal a finer k-mesh and semicore shells) moved the bands above 1200 cm⁻¹ by a median 0.4% (at most 0.9%), and moved or split the lower ones by a median 0.2% (at most 2.1%). The former's intensities of over 10 km/mol changed by a median 3% (at most 25%).", "Wavenumbers are unscaled, and are for this one structure at rest, with its periodic images moving in phase. Overtones, Fermi resonances, line widths, temperature, other conformers and sites, and coupling to groups that are held are all left out."], "after_the_step": {"moving_atoms": "Ge₂AsH₃", "modes_given": "8 of 18", "bands": [{"assignment": "antisymmetric As–H stretch of AsH₂ on Ge", "at": "As145", "modes": 1, "harmonic_per_cm": {"r²SCAN+rVV10": 2150, "rev-vdW-DF2": 2053, "PBEsol": 2075}, "with_anharmonicity_per_cm": 2070, "harmonic_with_D_per_cm": 1531, "normal_intensity_km_per_mol": {"r²SCAN+rVV10": 4.4, "rev-vdW-DF2": 4.0, "PBEsol": 3.5}, "in_plane_intensity_km_per_mol": {"PBEsol": 42}, "bond_Å": {"r²SCAN+rVV10": 1.525, "rev-vdW-DF2": 1.541, "PBEsol": 1.537}, "force_constant_eV_per_Å2": 16.5}, {"assignment": "symmetric As–H stretch of AsH₂ on Ge", "at": "As145", "modes": 1, "harmonic_per_cm": {"r²SCAN+rVV10": 2129, "rev-vdW-DF2": 2027, "PBEsol": 2054}, "with_anharmonicity_per_cm": 2049, "harmonic_with_D_per_cm": 1515, "normal_intensity_km_per_mol": {"r²SCAN+rVV10": 0.1, "rev-vdW-DF2": 0.4, "PBEsol": 0.0}, "in_plane_intensity_km_per_mol": {"PBEsol": 37}, "bond_Å": {"r²SCAN+rVV10": 1.526, "rev-vdW-DF2": 1.543, "PBEsol": 1.538}, "force_constant_eV_per_Å2": 16.4}, {"assignment": "Ge–H stretch of GeH on three Ge", "at": "Ge12", "modes": 1, "harmonic_per_cm": {"r²SCAN+rVV10": 2053, "rev-vdW-DF2": 1954, "PBEsol": 1989}, "with_anharmonicity_per_cm": 1971, "harmonic_with_D_per_cm": 1461, "normal_intensity_km_per_mol": {"r²SCAN+rVV10": 20, "rev-vdW-DF2": 21, "PBEsol": 17}, "in_plane_intensity_km_per_mol": {"PBEsol": 45}, "bond_Å": {"r²SCAN+rVV10": 1.542, "rev-vdW-DF2": 1.559, "PBEsol": 1.551}, "force_constant_eV_per_Å2": 15.0}, {"assignment": "scissor of AsH₂ on Ge", "at": "As145", "modes": 1, "harmonic_per_cm": {"r²SCAN+rVV10": 974, "rev-vdW-DF2": 941, "PBEsol": 930}, "harmonic_with_D_per_cm": 693, "normal_intensity_km_per_mol": {"r²SCAN+rVV10": 0.4, "rev-vdW-DF2": 0.1, "PBEsol": 0.2}, "in_plane_intensity_km_per_mol": {"PBEsol": 32}}, {"assignment": "rock of AsH₂ on Ge", "at": "As145", "modes": 1, "harmonic_per_cm": {"r²SCAN+rVV10": 615, "rev-vdW-DF2": 584, "PBEsol": 586}, "harmonic_with_D_per_cm": 440, "normal_intensity_km_per_mol": {"r²SCAN+rVV10": 1.3, "rev-vdW-DF2": 1.4, "PBEsol": 2.0}, "in_plane_intensity_km_per_mol": {"PBEsol": 120}}, {"assignment": "wag of AsH₂ on Ge", "at": "As145", "modes": 1, "harmonic_per_cm": {"r²SCAN+rVV10": 586, "rev-vdW-DF2": 560, "PBEsol": 553}, "harmonic_with_D_per_cm": 422, "normal_intensity_km_per_mol": {"r²SCAN+rVV10": 4.0, "rev-vdW-DF2": 4.0, "PBEsol": 3.0}, "in_plane_intensity_km_per_mol": {"PBEsol": 130}}, {"assignment": "bend of GeH on three Ge", "at": "Ge12", "modes": 2, "harmonic_per_cm": {"r²SCAN+rVV10": 558, "rev-vdW-DF2": 522, "PBEsol": 530}, "range_per_cm": [545, 562], "harmonic_with_D_per_cm": 398, "normal_intensity_km_per_mol": {"r²SCAN+rVV10": 0.7, "rev-vdW-DF2": 0.7, "PBEsol": 0.6}, "in_plane_intensity_km_per_mol": {"PBEsol": 1100}}], "agreement": "rev-vdW-DF2's wavenumbers lie a mean 4.8% below r²SCAN+rVV10's, and it agrees on the order of 6 of 6 pairs of bands 20 to 200 cm⁻¹ apart. PBEsol's wavenumbers lie a mean 4.3% below r²SCAN+rVV10's, and it agrees on the order of 6 of 6 pairs of bands 20 to 200 cm⁻¹ apart.", "positions_Å": "Ge11 8.65 8.00 14.07; Ge12 11.15 8.00 14.10; As145 7.90 7.83 16.40; H146 11.74 8.00 15.52; H147 6.44 7.84 15.95; H148 7.90 9.35 16.56"}, "difference_spectrum": {"about": "r²SCAN+rVV10's harmonic spectrum of the moving groups alone, after the step less before, for a field along the normal, with Gaussian lines 20 cm⁻¹ wide at half height. These are its largest peaks above 1040 cm⁻¹ that come from the bands given, each as the km/mol of one line of the same height. A band that only shifts makes a loss beside a gain, though one of the two can be too low or too weak to be listed. Gases aren't included. Nor are any groups that were held, whose intensities can change by as much or more, as an adsorbate screens or turns them.", "peaks": [{"per_cm": 2150, "gain": 4.4, "mostly": "antisymmetric As–H stretch of AsH₂ on Ge"}, {"per_cm": 2053, "gain": 20, "mostly": "Ge–H stretch of GeH on three Ge"}]}, "notes": ["No bands were calculated before the step, where the reacting site has only bare atoms."], "run_times": ["r²SCAN+rVV10 relaxation in VASP, after a rough warm-up in PBEsol (148 atoms): 1,727 s on 32 vCPUs (AMD EPYC).", "r²SCAN+rVV10 force constants and dipole derivatives by finite differences in VASP, after a rough warm-up in PBEsol, 2 runs (148 atoms): 6,477 to 11,846 s each on 32 vCPUs (AMD EPYC, Intel Xeon).", "r²SCAN+rVV10 forces in two fields along the normal in VASP, after a rough warm-up in PBEsol (148 atoms): 2,215 s on 32 vCPUs (AMD EPYC).", "rev-vdW-DF2 relaxation in VASP, after a rough warm-up in PBEsol (148 atoms): 2,707 s on 16 vCPUs (AMD EPYC).", "rev-vdW-DF2 force constants and dipole derivatives by finite differences in VASP, after a rough warm-up in PBEsol (148 atoms): 13,832 s on 16 vCPUs (Intel Xeon).", "rev-vdW-DF2 forces in two fields along the normal in VASP, after a rough warm-up in PBEsol (148 atoms): 1,513 s on 16 vCPUs (AMD EPYC).", "PBEsol relaxation in VASP, after a rough warm-up in PBEsol (148 atoms): 1,124 s on 16 vCPUs (AMD EPYC).", "PBEsol force constants and dipole derivatives by finite differences in VASP, after a rough warm-up in PBEsol (148 atoms): 7,227 s on 16 vCPUs (AMD EPYC).", "PBEsol Born charges by perturbation theory in VASP, after a rough warm-up in PBEsol (148 atoms): 3,381 s on 16 vCPUs (Intel Xeon).", "PBEsol forces in two fields along the normal in VASP, after a rough warm-up in PBEsol (148 atoms): 947 s on 16 vCPUs (AMD EPYC)."]}